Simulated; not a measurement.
{"formula": "CaYPt", "space_group": "Pnma", "property": "relaxed structure and formation energy", "method": {"name": "r²SCAN", "program": "our DFT code", "known_error": "On alloys and other crystals with few anions or none in our tests, it missed measured formation enthalpies by 0.05 eV per atom and volumes by 1.5% on average. Its competing phases and elements may have used any of our builds. Put on one zero, their energies agreed within 0.13 meV per atom in nine of ten, but about one magnetic run in fifty ended in another state."}, "notes": ["A learned potential took the relaxation's first steps, and DFT finished it. No distortion of lower symmetry was looked for, except any that an order of spins or orbitals brings, so the crystal may be unstable against one.", "The values with spin–orbit coupling rest on a further run, with no atom moved. All the others leave it out. In our tests on six compounds, our DFT code and VASP differed by 0.01 eV per atom on average in the coupling's effect on the formation energy.", "The hull is built from a list of measured and predicted phases of these elements, in the same method. Most of those were relaxed by a learned potential and then loosely by DFT, which in a few left the potential's cell as it was.", "In our tests the cohesive energies of 22 transition metals missed by 0.4 eV per atom on average, and a compound carries its elements' errors in proportion.", "The states at the Fermi level are averaged over about 0.1 eV.", "The formation energy is relative to fcc Ca, hcp Y (ferromagnetic in r²SCAN, unlike the real metal; the moments lower that metal by about 40 meV per Y atom) and fcc Pt.", "Our list of phases has no other structure of this formula, so none was compared."], "values": {"formation_energy_eV_per_atom": -0.914, "energy_above_hull_meV_per_atom": 10, "cohesive_energy_eV_per_atom": 4.88, "band_gap_eV": 0.0, "states_at_fermi_level_per_eV_per_atom": 0.84, "unenhanced_sommerfeld_coefficient_mJ_per_K2_per_mol_of_atoms": 1.98, "density_g_per_cm3": 6.88, "volume_Å3_per_atom": 26.06, "magnetic_order": "none", "formation_energy_with_spin_orbit_eV_per_atom": -0.901, "band_gap_with_spin_orbit_eV": 0.0, "states_at_fermi_level_with_spin_orbit_per_eV_per_atom": 0.82, "dimensions_of_bonding": 3, "is_polar": false, "nearest_neighbours_Å": {"Y–Pt": 2.86, "Ca–Pt": 3.14}, "neighbours": {"Ca": "5 Pt (1 at 3.14, 2 at 3.28 and 2 at 3.41 Å), 6 Y at 3.49 to 3.72 Å and 2 Ca at 3.76 Å", "Y": "4 Pt (2 at 2.86, 1 at 2.90 and 1 at 2.98 Å), 2 Y at 3.48 Å and 6 Ca at 3.49 to 3.72 Å [distorted cuboctahedron]", "Pt": "4 Y (2 at 2.86, 1 at 2.90 and 1 at 2.98 Å) and 5 Ca (1 at 3.14, 2 at 3.28 and 2 at 3.41 Å)"}, "lowest_mixture_of_other_formulas": [{"formula": "Y5Pt3", "space_group": "P4/ncc", "share_of_atoms": 0.533, "formation_energy_eV_per_atom": -1.088, "structure_is_from": "Alexandria"}, {"formula": "Ca5Pt2", "space_group": "C2/c", "share_of_atoms": 0.467, "formation_energy_eV_per_atom": -0.738, "structure_is_from": "the Materials Project"}], "energy_above_that_mixture_meV_per_atom": 10}, "structure": {"cell": {"a": 7.736, "b": 4.564, "c": 8.857}, "sites": [["Ca", "4c", 0.0215, 0.25, 0.1678], ["Y", "4c", 0.1479, 0.25, 0.5736], ["Pt", "4c", 0.2751, 0.25, 0.8913]], "relaxed_in": "r²SCAN", "before_relaxation": {"source": "a calculated one from the Open Quantum Materials Database", "space_group": "Pnma", "cell": {"a": 7.49, "b": 4.688, "c": 8.832}, "sites": [["Ca", "4c", 0.02, 0.25, 0.171], ["Y", "4c", 0.1485, 0.25, 0.5751], ["Pt", "4c", 0.2682, 0.25, 0.8953]]}}, "notes_on_the_results": {"notes": ["The relaxed crystal is itself among the listed phases, one from OQMD.", "No lower state came from starting with parallel or opposed spins."]}, "run_times": {"relaxation_and_ground_state": ["The learned potential PET-MAD, first guess at the structure, which DFT may not use (12 atoms): 10 s on 4 vCPUs (Intel Xeon).", "Our DFT code, r²SCAN single point, 7 runs (12 atoms): from 18 s (108 k-points, light settings) to 46 s (108 k-points, spin-polarised, light settings) on 4 vCPUs (AMD EPYC), summing to 3.9 min.", "Our DFT code, r²SCAN single point, 4 runs: from 12 s (12 atoms, 320 k-points) to 30 s (24 atoms, 54 k-points, spin-polarised, light settings) on 16 vCPUs (AMD EPYC), summing to 79 s.", "Our DFT code, r²SCAN relaxation (12 atoms, 144 k-points, 6 steps): 17 s on 16 vCPUs (AMD EPYC).", "Our DFT code, r²SCAN single point with band energies (12 atoms, 144 k-points, bands at 156 k-points): 12 s on 16 vCPUs (AMD EPYC).", "Our DFT code, r²SCAN single point with density of states (12 atoms, 72 k-points, 576-point k-mesh for the density of states): 18 s on 16 vCPUs (AMD EPYC).", "Our DFT code, r²SCAN+SOC single point with density of states (12 atoms, 72 k-points, 576-point k-mesh for the density of states): 50 s on 16 vCPUs (AMD EPYC).", "Together these used 63 vCPU-minutes."]}}